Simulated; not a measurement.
{"formula": "MoAl5", "space_group": "P321", "property": "relaxed structure and formation energy", "method": {"name": "r²SCAN", "program": "dft", "known_error": "On alloys and other crystals with few anions or none in our tests, it missed measured formation enthalpies by 0.05 eV per atom and volumes by 1.5% on average. Its competing phases and elements may have used one too. Put on one zero, their energies agreed within 0.13 meV per atom in nine of ten, but about one magnetic run in fifty ended in another state."}, "notes": ["A learned potential took the relaxation's first steps, and DFT finished it. No distortion of lower symmetry was looked for, except any that an order of spins or orbitals brings, so the crystal may be unstable against one.", "The hull is built from a list of measured and predicted phases of these elements, in the same method. Most of those were relaxed by a learned potential and then loosely by DFT, which in a few left the potential's cell as it was.", "In our tests the cohesive energies of 22 transition metals missed by 0.4 eV per atom on average, and a compound carries its elements' errors in proportion.", "The states at the Fermi level are averaged over about 0.1 eV.", "A label such as Mo1 counts that element's sites, in the structure's order.", "The formation energy is relative to bcc Mo and fcc Al."], "values": {"formation_energy_eV_per_atom": -0.261, "energy_above_hull_meV_per_atom": 0, "cohesive_energy_eV_per_atom": 4.19, "band_gap_eV": 0.0, "states_at_fermi_level_per_eV_per_atom": 0.21, "unenhanced_sommerfeld_coefficient_mJ_per_K2_per_mol_of_atoms": 0.49, "density_g_per_cm3": 4.22, "volume_Å3_per_atom": 15.14, "magnetic_order": "none", "dimensions_of_bonding": 3, "is_polar": false, "nearest_neighbours_Å": {"Al–Al": 2.7, "Mo–Al": 2.7}, "neighbours": {"Mo1, Mo2, Mo3, Mo4 and Mo5": "12 Al at 2.70 to 2.82 Å [cuboctahedron]", "Al1, Al2, Al3, Al4, Al5, Al6, Al7, Al8, Al9 and Al10": "9 Al at 2.70 to 2.83 Å and 3 Mo at 2.82 Å [cuboctahedron]", "Al11, Al12, Al13, Al14, Al15 and Al16": "2 Mo at 2.70 to 2.75 Å and 10 Al at 2.70 to 2.90 Å [anticuboctahedron]"}, "lowest_mixture_of_other_formulas": [{"formula": "Mo5Al22", "space_group": "Fdd2", "share_of_atoms": 0.9, "formation_energy_eV_per_atom": -0.279, "structure_is_from": "the Materials Project"}, {"formula": "Al", "share_of_atoms": 0.1}], "energy_above_that_mixture_meV_per_atom": -10}, "measured": ["Measured at an unlisted temperature: a = 4.933 Å and c = 43.980 Å (Metallurgical Transactions A: Physical Metallurgy and Materials Science 22, 1729, 1991; COD 1522872). The relaxed volume is 2.0% smaller. In the measured cell, the relaxed fractional coordinates put every atom within 0.07 Å of its measured place.", "Measured on MoAl5 (phase not stated): density 3.981 g/cm³ (X-ray).", "Measured: volume 15.45 Å³/atom (diffraction)."], "structure": {"cell": {"a": 4.89, "c": 43.873}, "sites": [["Mo", "2c", 0, 0, 0.1497], ["Mo", "2c", 0, 0, 0.351], ["Mo", "2d", "1/3", "2/3", 0.0496], ["Mo", "2d", "1/3", "2/3", 0.2508], ["Mo", "2d", "1/3", "2/3", 0.5496], ["Al", "2c", 0, 0, 0.0487], ["Al", "2c", 0, 0, 0.2502], ["Al", "2c", 0, 0, 0.4515], ["Al", "2d", "1/3", "2/3", 0.1502], ["Al", "2d", "1/3", "2/3", 0.3516], ["Al", "2d", "1/3", "2/3", 0.4487], ["Al", "2d", "1/3", "2/3", 0.6511], ["Al", "2d", "1/3", "2/3", 0.7498], ["Al", "2d", "1/3", "2/3", 0.8499], ["Al", "2d", "1/3", "2/3", 0.9486], ["Al", "3e", 0.6587, 0, 0], ["Al", "3f", 0.3421, 0, 0.5], ["Al", "6g", -0.0069, 0.3252, 0.6996], ["Al", "6g", -0.0076, 0.3264, 0.9001], ["Al", "6g", 0.0056, 0.6721, 0.2002], ["Al", "6g", -0.0092, 0.6661, 0.4004]], "relaxed_in": "r²SCAN", "before_relaxation": {"source": "a measured one from the Crystallography Open Database", "space_group": "P321", "cell": {"a": 4.933, "c": 43.98}, "sites": [["Mo", "2c", 0, 0, 0.15], ["Mo", "2c", 0, 0, 0.35], ["Mo", "2d", "1/3", "2/3", 0.05], ["Mo", "2d", "1/3", "2/3", 0.25], ["Mo", "2d", "1/3", "2/3", 0.55], ["Al", "2c", 0, 0, 0.05], ["Al", "2c", 0, 0, 0.25], ["Al", "2c", 0, 0, 0.45], ["Al", "2d", "1/3", "2/3", 0.15], ["Al", "2d", "1/3", "2/3", 0.35], ["Al", "2d", "1/3", "2/3", 0.45], ["Al", "2d", "1/3", "2/3", 0.65], ["Al", "2d", "1/3", "2/3", 0.75], ["Al", "2d", "1/3", "2/3", 0.85], ["Al", "2d", "1/3", "2/3", 0.95], ["Al", "3e", 0.6666, 0, 0], ["Al", "3f", 0.3335, 0, 0.5], ["Al", "6g", 0.0004, 0.3337, 0.7], ["Al", "6g", 0.0004, 0.3337, 0.9], ["Al", "6g", 0.0003, 0.6667, 0.2], ["Al", "6g", 0.0003, 0.6667, 0.4]]}}, "notes_on_the_results": {"notes": ["Another structure of this formula, a measured one (COD 1522874) in space group P6_322, lies 5 meV per atom below the crystal, which counts as a tie, and has nearly the same volume.", "The relaxed crystal is itself among the listed phases, one from the Materials Project, and the Materials Project or the COD lists a sample in its space group.", "No lower state came from starting with parallel or opposed spins."]}, "run_times": {"relaxation_and_ground_state": ["The learned potential PET-MAD, first guess at the structure, which DFT may not use (60 atoms): 16 s on 4 vCPUs (AMD EPYC).", "r²SCAN single point, 13 runs: from 11 s (60 atoms, 49 k-points, light settings) to 2.4 min (120 atoms, 32 k-points, spin-polarised, light settings) on 16 vCPUs, summing to 7.8 min.", "r²SCAN relaxation, 2 runs (60 atoms): 34 s (64 k-points, 6 steps) and 59 s (144 k-points, 5 steps) on 16 vCPUs (AMD EPYC).", "r²SCAN single point with band energies (60 atoms, 64 k-points, bands at 52 k-points): 69 s on 16 vCPUs (AMD EPYC).", "Together these used 2.8 vCPU-hours."]}}